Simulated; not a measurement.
{"step": "cyclo[C(CHCH)CH(O)CHCHCH]* → cyclo[C(CHC)CH(O)CHCHCH]* + H*", "face": "Rh(100)", "about": "Part of a network of reactions for the thermal atomic layer deposition of Rh on itself. The slab was cut from the crystal at rev-vdW-DF2's lattice (a = 3.811 Å), and is 7.6 Å thick, with its lowest 60% of atoms held. In rev-vdW-DF2 its surface energy is 14% above that of the lowest face that was tried, (111). In rev-vdW-DF2's tests of this slab with Cl, CO and an adatom, a finer k-mesh than the energies' moved an energy of adsorption by up to 0.01 eV (0.6%), a wider cell (where the site was the same) by 0.007 eV (0.4%), and more held layers by 0.02 eV (1.1%), where the percentages are of those energies' mean size.", "method": "Plane-wave PAW DFT in our DFT code. rev-vdW-DF2 made the structures and vibrations, from starts that learned potentials proposed, and r²SCAN+rVV10, optB88-vdW and RPBE are single points on those structures. optB88-vdW is close kin to rev-vdW-DF2, so their agreement shows little, and RPBE has no dispersion, so it binds large fragments too weakly. A star marks what is adsorbed. Each fragment is alone in its cell on a clean face, where a film that grows is crowded and rough. Energies are electronic, with no zero-point energy unless they say so. The slab is Rh80, with its lowest 48 atoms held, in a cell of 1.16 nm² by 25 Å, with a dipole correction. Its k-mesh is 2×2 shifted for structures and 3×3 for energies, which are extrapolated from a Gaussian smearing of 0.2 eV. Each energy had a search for lower electronic states. rev-vdW-DF2's also tested for a magnet, and the other methods have spin only where it found one. Wavenumbers are with the slab held still, so by the reduced mass the stretch of a bond to one of its atoms is too low, by up to about half where that atom is much the lighter. Reactants and products are each at their lowest found, and apart, from runs that aren't among those timed here. Atoms count as bonded within 1.22 times the sum of their covalent radii plus 0.1 Å, and hollows of different stacking aren't told apart.", "search": "The learned potential PET-MAD began 18 scans and 40 guesses with the bonds half made, and refined the lowest, which it also tried at 24 other places. Another learned potential climbed from 32 copies of the lowest tops. DFT tried 4 of the lowest paths, and a lower one may exist. Moves between sites and conformers are taken to be faster than the step. One calculator jumped between all these structures, which is the likely cause of any warning on its trajectory's energy.", "known_errors": ["Against 15 barriers of small molecules on Ru, Rh, Ir and NiAl, derived from measurements (three are those of functionals that match molecular beams, one of them RPBE), the mean absolute error was 0.41 eV (46% of the mean size) in rev-vdW-DF2, 0.50 (55%) in r²SCAN+rVV10, 0.35 (39%) in optB88-vdW and 0.16 (18%) in RPBE. On average rev-vdW-DF2 put the 7 from the gas 0.56 eV (77%) too low, the 5 splittings on the surface 0.29 eV (31%) too low and the 3 recombinations 0.28 eV (22%) too high. In rev-vdW-DF2, 29 differences between them of over 0.2 eV (0.87 on average) were 58% off, and 86% had the right sign. So rev-vdW-DF2 missed our pass mark (0.2 eV and 25%, with differences under 50% off and 85% right in sign). RPBE met it. Trends between faces are barely tested. No measured case had a halogen, a precursor or a large ligand, or was on Mo or a silicide.", "A random 162 steps were searched again on PET-MAD alone, about three times as hard and from another seed. In rev-vdW-DF2 its top was over 0.1 eV lower (about 14% of a typical barrier) in 24, and that much higher in 11. Only 10 of the lower ones were converged saddles that lead to the products, and those were at most 0.5 eV lower.", "As a test of the program alone, VASP made r²SCAN+rVV10 single points on the same structures for 1099 steps of smaller fragments without spin. Its barriers differed from our DFT code's by a mean 0.004 eV (0.6% of their mean size), and by at most 0.03."], "outcome": "The top is a saddle that was converged on DFT's forces, with a negative curvature along its mode. DFT relaxations from its two sides gave the structures before and after it. Those could stop at 0.05 eV/Å, so either may be a shelf and no true minimum.", "top_above_the_reactants_eV": {"rev-vdW-DF2": 0.59, "r²SCAN+rVV10": 0.55, "optB88-vdW": 0.7, "RPBE": 0.69, "range": "0.15 eV, 24% of their mean size (0.15 eV without RPBE)"}, "reaction_energy_eV": {"rev-vdW-DF2": -0.02, "r²SCAN+rVV10": -0.13, "optB88-vdW": 0.07, "RPBE": 0.03, "range": "0.20 eV, of values near zero (0.20 eV without RPBE)", "signs": "differ"}, "rates": {"about": "By transition-state theory, at kT/h over the highest in free energy of the top and the two sides, with no tunnelling, diffusion or count of equivalent paths. Where two fragments meet, a constant is per site, and is to be multiplied by both coverages. The adsorbate's atoms vibrate harmonically on a rigid slab, with imaginary modes and those under 50 cm⁻¹ raised to that, which understates the entropy of what is loosely bound.", "°C": [200, 300, 400], "forward": {"rev-vdW-DF2_zero_point_change_to_the_top_eV": -0.17, "rev-vdW-DF2_prefactor_over_the_top_at_300_°C_per_s": "9.0e+12", "log10_rate_constant_per_s": {"rev-vdW-DF2": [8.3, 9.2, 9.8], "r²SCAN+rVV10": [8.8, 9.6, 10.2], "optB88-vdW": [7.2, 8.3, 9.1], "RPBE": [7.3, 8.3, 9.1], "range": [1.6, 1.3, 1.1], "range_without_RPBE": [1.6, 1.3, 1.1]}}, "backward": {"rev-vdW-DF2_zero_point_change_to_the_top_eV": -0.03, "rev-vdW-DF2_prefactor_over_the_top_at_300_°C_per_s": "5.5e+12", "log10_rate_constant_per_s": {"rev-vdW-DF2": [6.5, 7.7, 8.4], "r²SCAN+rVV10": [5.9, 7.1, 8.0], "optB88-vdW": [6.4, 7.5, 8.3], "RPBE": [6.1, 7.3, 8.1], "range": [0.6, 0.6, 0.4], "range_without_RPBE": [0.6, 0.6, 0.4]}}}, "in_rev-vdW-DF2": {"apart": {"cyclo[C(CHCH)CH(O)CHCHCH]*": "C to 2 Rh (×2); C to 1 Rh (×4); O to 2 Rh", "cyclo[C(CHC)CH(O)CHCHCH]*": "C to 4 Rh; C to 1 Rh (×5); O to 2 Rh", "H*": "H to 2 Rh"}, "along_the_path": {"before": {"eV_against_the_top_on_the_structures_mesh": -0.53, "parting_C1–H2_Å": 1.1, "bonded": "C to 2 Rh; C to 1 Rh (×5); O to 2 Rh"}, "top": {"eV_against_the_top_on_the_structures_mesh": 0.0, "parting_C1–H2_Å": 1.53, "bonded": "C to 3 Rh; H to 1 Rh; C to 1 Rh (×5); O to 2 Rh"}, "after": {"eV_against_the_top_on_the_structures_mesh": -0.65, "parting_C1–H2_Å": 2.86, "bonded": "C to 4 Rh; H to 2 Rh; C to 1 Rh (×5); O to 2 Rh"}}, "at_the_top": {"bonds_to_the_slab_Å": {"C1–Rh(s)": [1.94, 2.02, 2.27], "H2–Rh(s)": [1.64], "C3–Rh(s)": [2.35], "C5–Rh(s)": [2.06], "C6–Rh(s)": [2.28], "C8–Rh(s)": [2.25], "C10–Rh(s)": [2.11], "O14–Rh(s)": [2.1, 2.11]}, "own_bonds_Å": {"C1–C3": 1.42, "C3–C5": 1.48, "C5–C6": 1.44, "C6–C8": 1.47, "C8–C10": 1.44, "C5–C12": 1.55, "C10–C12": 1.53, "C12–O14": 1.43}, "bader_charge_e": -0.89, "bader_charges_e": {"C1": -0.3, "C3": -0.07, "C5": -0.08, "C6": -0.11, "C8": -0.1, "C10": -0.09, "C12": 0.51, "O14": -0.94}, "work_function_eV": {"clean": 5.37, "with_it": 4.51}, "d_band_centre_of_the_bonded_atoms_when_clean_eV": -1.69, "largest_move_of_a_slab_atom_Å": 0.32, "wavenumbers_cm-1": "724i 116 175 209 262 325 334 346 373 387 452 454 487 536 548 605 656 703 712 757 779 833 891 927 947 978 1035 1112 1138 1160 1194 1242 1272 1311 1327 1354 1855 2837 2970 2993 3020 3074", "structure_Å": "C1 0.00 0.00 1.20; H2 1.15 0.82 1.81; C3 -0.27 -1.12 2.02; H4 0.43 -1.52 2.77; C5 -1.70 -1.51 2.03; C6 -2.22 -2.85 1.95; H7 -1.65 -3.74 2.26; C8 -3.69 -2.79 2.03; H9 -4.29 -3.64 2.38; C10 -4.10 -1.42 2.19; H11 -5.03 -1.14 2.68; C12 -2.86 -0.55 2.39; H13 -2.76 -0.27 3.46; O14 -2.91 0.68 1.66; Rh(s) -1.47 0.91 0.15; Rh(s) 0.98 -1.74 0.13; Rh(s) 1.26 1.08 0.20; Rh(s) -1.68 -1.83 -0.01; Rh(s) -4.38 -1.79 0.13; Rh(s) -4.29 0.92 0.08"}}, "run_times": ["a search for a fragment's poses with the learned potential PET-MAD (94 atoms): 1,062 s on 16 vCPUs (AMD EPYC).", "a search for a step's saddles with the learned potential PET-MAD (94 atoms): 583 s on 16 vCPUs (Intel Xeon).", "rev-vdW-DF2 search for a saddle and its ends in our DFT code, with the learned potential PET-MAD choosing the steps, 2 runs (94 atoms): 537 to 1,327 s each on 16 vCPUs (AMD EPYC).", "rev-vdW-DF2 relaxation of a slab in our DFT code (80 atoms): 67 s on 16 vCPUs (Intel Xeon).", "rev-vdW-DF2 single point on a slab in our DFT code, with a search for lower electronic states, 3 runs (80 to 94 atoms): 36 to 538 s each on 16 vCPUs (AMD EPYC).", "r²SCAN+rVV10 single point on a slab in our DFT code, with a search for lower electronic states, 2 runs (80 to 94 atoms): 157 to 662 s each on 16 vCPUs (AMD EPYC, Intel Xeon).", "optB88-vdW single point on a slab in our DFT code, with a search for lower electronic states, 2 runs (80 to 94 atoms): 89 to 129 s each on 16 vCPUs (AMD EPYC, Intel Xeon).", "RPBE single point on a slab in our DFT code, with a search for lower electronic states, 2 runs (80 to 94 atoms): 153 to 194 s each on 16 vCPUs (Intel Xeon).", "searches for saddles and their ends with a learned potential, and not DFT (94 atoms): 13 s on one shared H100.", "rev-vdW-DF2 force constants of an adsorbate by finite differences in our DFT code, 3 runs (94 atoms): 591 to 1,268 s each on 16 vCPUs (AMD EPYC, Intel Xeon)."]}